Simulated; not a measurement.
{"formula": "FrMnAlF6", "space_group": "Imma", "property": "orbital make-up of the electronic states", "method": {"name": "r²SCAN+U (U = 1.7 eV on Mn), with Löwdin's projections of the states", "program": "our DFT code", "known_error": "In our tests on eleven compounds of Cr to Ni, VASP's U, which acts on other orbitals than our DFT code's, gave the d states 1 to 9 points more of the valence edge, in one made the lowest empty state another band's, and moved the d states' centre up by up to 0.4 eV and the anion's p down by up to 0.6 in the five where those were compared, while another choice of orbitals often changes a share by 10 to 60% of itself."}, "notes": ["Our DFT code projects the states on free atoms' orbitals, made orthogonal by Löwdin's method, and our own script averages over energy, so counts and shares are approximate.", "A shell's centre is the mean energy of the middle 80% of its filled states, over all its element's atoms, and its marks are the means around their 10% and 90% points. Its count includes its share of the bonds, so a formally empty shell has one too.", "What a shell has below the lowest energy that is counted, as in the 2s bands of N, O and F, is left out, so its count can be short.", "Energies are from the valence-band top, and states are counted down to −12 eV. A shell may have gaps between its marks, so its centre is a mean and needn't be a level. Weight in a distant band can pull a mark far out, and the centre too.", "The U lowers the filled states of the shell that it acts on and raises the empty ones, so these figures depend on its size.", "The shares of the highest filled and the lowest empty state are means over any states that are degenerate with them. Those within 0.3 eV can differ, since a flatter band nearby can outweigh that state.", "The values leave out spin–orbit coupling.", "The remaining notes are on the crystal's structure and ground state.", "Nearly all the compounds of Fr from which the hull is built are copies of like elements' compounds, so a missing competing phase is likelier than usual.", "In our tests on five chlorides and bromides, the gap in r²SCAN with a U was up to 1.5 eV too narrow. We have tested no fluoride, whose gap may be several eV too narrow.", "r²SCAN+U can choose the wrong magnetic order, or give one to a crystal that really has none."], "caution": "Some of these results are doubtful; see the notes after them.", "structure": {"cell": {"a": 7.165, "b": 7.511, "c": 10.328}, "sites": [["Fr", "4e", 0, 0.25, 0.6152], ["Mn", "4a", 0, 0, 0], ["Al", "4c", 0.25, 0.25, 0.25], ["F", "4e", 0, 0.25, 0.2865], ["F", "4e", 0, 0.25, 0.9139], ["F", "16j", 0.2175, 0.0806, 0.1293]], "relaxed_in": "r²SCAN+U (U = 1.7 eV on Mn)", "starting_structure": "a guess, made by putting other elements into another crystal's structure, with its cell estimated from like compounds, by learned potentials and a fit to DFT's volumes"}, "values": {"filled_shells": {"Mn 3d": {"electrons_per_atom": 5.1, "centre_eV": -1.66, "lower_mark_eV": -5.0, "upper_mark_eV": -0.1}, "Al 3p": {"electrons_per_atom": 0.5, "centre_eV": -6.27, "lower_mark_eV": -7.7, "upper_mark_eV": -4.6}, "F 2p": {"electrons_per_atom": 5.7, "centre_eV": -4.61, "lower_mark_eV": -6.6, "upper_mark_eV": -3.3}}, "shares_within_0.3_eV_of_the_valence_band_top_percent": {"Mn 3d": 70, "F 2p": 27, "the rest": 3}, "shares_within_0.3_eV_of_the_conduction_band_bottom_percent": {"F 2p": 2, "Al 3p": 1, "the rest": 98}, "shares_of_the_highest_filled_state_percent": {"Mn 3d": 70, "F 2p": 27, "the rest": 3}, "shares_of_the_lowest_empty_state_percent": {"the rest": 99}}, "ground_state": {"method": "r²SCAN+U", "program": "our DFT code", "energy_above_hull_meV_per_atom": 0, "magnetic_order": "antiferromagnetic"}, "notes_on_the_results": {"notes": ["The rest of the states lies in shells that aren't named, such as most elements' outer s, or in no orbital, as between the atoms. At the conduction-band bottom it is so large that the named shells are a poor description. Most metals' empty p shells aren't projected on, so their neighbours' counts and shares take in part of that weight."]}, "run_times": {"this_property": ["Our DFT code, r²SCAN+U single point with density of states (18 atoms, 5×5×5 k-mesh, 10×10×10 k-mesh for the density of states, spin-polarised): 2.1 min on 16 vCPUs (Intel Xeon)."]}}